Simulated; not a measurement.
{"material": "amorphous Ge₂₀Se₇₁S₉", "nominal_atomic_percent": {"Ge": 20.0, "S": 9.0, "Se": 71.0}, "how_its_cells_were_made": "A learned potential (a NEP) cooled 6 melts of about 100 atoms (starting temperature 1200 K) at 0.7 K/ps, under 0.3 GPa, and another, PET-MAD, annealed them. VASP, in r²SCAN+rVV10 without spin, then relaxed each glass's atoms and volume at 0 K. The melts were cooled under a load, which was chosen to bring six trial glasses near their measured densities. So fast a quench leaves more disorder than a real glass has, and the composition may really crystallise or unmix.", "cell": "Number 5 of 6. One cell's values scatter about the glass's.", "atoms_in_the_cell": {"Ge": 20, "S": 9, "Se": 71}, "structure": {"method": "A learned potential's quench, last relaxed in r²SCAN+rVV10 by our DFT code.", "cubic_cell_side_angstrom": 14.606, "positions_angstrom": {"Ge": [[10.94, 11.64, 4.05], [14.19, 0.7, 3.62], [8.04, 3.13, 3.66], [1.99, 5.84, 14.23], [12.44, 10.05, 6.68], [0.08, 10.46, 8.98], [9.13, 0.28, 11.83], [5.73, 5.11, 5.28], [6.46, 7.67, 9.26], [1.15, 13.26, 10.39], [4.07, 3.58, 12.62], [6.93, 13.49, 9.67], [6.3, 7.75, 4.02], [14.53, 8.52, 0.22], [7.37, 3.34, 12.59], [3.33, 3.39, 7.27], [11.71, 8.17, 12.98], [4.86, 0.24, 7.84], [1.73, 13.4, 1.64], [10.1, 5.16, 13.96]], "S": [[6.64, 9.91, 4.5], [11.22, 4.99, 8.53], [0.86, 11.11, 10.97], [12.74, 11.36, 8.48], [5.72, 3.56, 11.12], [7.93, 5.33, 13.43], [12.92, 9.78, 13.98], [3.23, 1.61, 8.64], [10.03, 14.48, 13.86]], "Se": [[0.39, 3.62, 5.38], [5.0, 13.15, 14.48], [7.39, 9.62, 8.17], [0.78, 3.89, 13.55], [0.71, 2.29, 2.25], [1.12, 0.78, 0.47], [12.68, 7.84, 7.56], [7.78, 6.34, 5.26], [1.83, 5.03, 8.13], [3.95, 12.58, 1.94], [6.51, 0.04, 2.68], [8.88, 12.17, 9.33], [1.48, 6.12, 1.93], [11.43, 13.83, 4.89], [4.78, 12.77, 9.04], [9.47, 4.85, 2.8], [12.72, 10.46, 3.07], [10.24, 10.37, 5.95], [8.57, 10.26, 1.49], [1.29, 9.94, 1.56], [13.22, 13.5, 12.67], [3.13, 6.05, 9.81], [11.36, 4.78, 11.98], [4.99, 9.82, 14.25], [6.61, 2.13, 14.51], [9.07, 12.22, 2.73], [13.66, 14.34, 10.49], [12.09, 0.67, 13.7], [7.08, 0.85, 8.36], [2.61, 14.38, 11.9], [10.62, 3.63, 1.1], [4.61, 9.05, 12.08], [14.03, 10.67, 5.02], [5.69, 3.51, 3.53], [12.02, 0.16, 2.81], [13.82, 6.64, 1.48], [6.53, 7.22, 1.73], [10.8, 2.59, 5.9], [4.18, 7.8, 8.58], [6.95, 14.07, 11.98], [0.63, 11.84, 0.26], [13.06, 6.42, 12.18], [9.22, 2.6, 11.3], [11.6, 4.75, 6.33], [0.12, 8.11, 8.71], [10.02, 6.79, 8.78], [5.57, 4.09, 7.41], [1.57, 13.43, 8.01], [8.61, 1.11, 2.56], [1.03, 13.45, 3.88], [4.42, 8.22, 1.24], [10.24, 11.31, 12.77], [4.36, 1.68, 14.0], [2.66, 3.06, 5.0], [10.2, 14.06, 9.86], [8.23, 11.14, 13.95], [1.73, 11.15, 7.43], [7.86, 5.73, 9.06], [1.95, 3.49, 11.55], [4.29, 5.57, 13.87], [6.36, 13.5, 4.73], [5.8, 10.2, 6.52], [4.22, 6.86, 4.78], [8.48, 2.85, 5.99], [4.36, 14.48, 5.55], [3.85, 12.43, 12.6], [10.41, 9.38, 11.42], [6.62, 7.86, 11.6], [10.49, 7.32, 0.23], [14.03, 1.53, 5.86], [1.33, 7.79, 13.04]]}}, "density": {"method": "The volume that VASP's r²SCAN+rVV10 gave after the learned potential's quench.", "known_error": "It was about 4% under the measured density in 32 chalcogenide glasses and films.", "g_per_cm3": 3.92}, "thermal_conductivity": {"method": "Calculated by the harmonic theory of Allen and Feldman, in r²SCAN+rVV10 without spin, by our plane-wave PAW DFT code. That relaxed the cell's atoms again at its volume, to 0.003 eV/Å, and found its force constants by perturbation theory, at 300 eV and Γ. They were interpolated to 4×4×4 wavevectors, with the long-ranged forces of the Born charges. A mode's diffusivity sums its couplings to the others by the heat flux, and we gave that sum's delta function a Gaussian's standard deviation of 0.4 meV, which is four spacings of the lower half of the modes. The modes have Bose–Einstein statistics, and the structure is frozen at every temperature. Anharmonicity, the long free paths of sound waves, any electrons' heat and a film's interfaces are left out.", "known_error": "It usually reads low, and it failed its check on changes. For about 35 chalcogenide glasses and films at room temperature, it gave a median of about 0.75 of the measured value, and 0.6 to 1.15 for eight in ten. Most bulk selenides read about 0.7, as did Ge₂Sb₂Te₅, the best-measured film, while one laboratory's films and two Te-rich glasses mostly read high. It followed the changes among bulk Ge–Ga–Se glasses, but among like tellurides it did worse than assuming none. Other temperatures are unchecked, and many such glasses soften or crystallise below 600 K.", "at_300_k_w_per_m_k": 0.123, "along_x_y_and_z_at_300_k_w_per_m_k": [0.126, 0.124, 0.117], "by_temperature_w_per_m_k": {"100 K": 0.112, "150 K": 0.118, "200 K": 0.12, "250 K": 0.122, "300 K": 0.123, "400 K": 0.123, "500 K": 0.124, "600 K": 0.124}}, "dielectric_response": {"method": "Perturbation theory in r²SCAN+rVV10 by our DFT code, on one shifted k-point, with the ions' part from the harmonic modes at Γ. One soft mode can dominate that part in a cell.", "known_error": "These weren't checked against measurements, and defect levels in a quenched cell's gap can inflate them. In 99 chalcogenide cells the electronic constant was a median 6% above that of a method in VASP, and the static one 9%.", "electronic_dielectric_constant": 5.98, "static_dielectric_constant": 7.41, "mean_born_charges_e": {"Ge": 2.32, "S": -1.23, "Se": -0.5}}, "run_times": ["r²SCAN+rVV10 relaxation, perturbation theory with a field and Allen–Feldman sums in our DFT code (100 atoms): 1,067 s on 16 vCPUs (AMD EPYC)."]}